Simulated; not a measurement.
{"formula": "Li4GeS4", "space_group": "Pnma", "property": "the gap in a hybrid whose share of exact exchange follows the crystal's screening", "method": {"name": "a dielectric-dependent hybrid, starting from the crystal as relaxed in r²SCAN", "program": "dft", "run_in": "DD-r²SCANH with spin–orbit coupling", "in_general": "DD-r²SCANH is r²SCAN with a share 1/ε∞ of exact exchange at every range. Elements beyond Ni bring spin–orbit coupling, except beside some lanthanides. Zero-point motion, narrowing wide gaps by up to 1 eV, is omitted. Allowing for both, over 39 solids (Riemelmoser et al., 2026, Nat. Commun. 17, 8323) its mean error was 0.1 eV for gaps under 4.5 eV and 0.4 above. HSE06 rivals it only below 2 eV. The DFT code gives the permittivity and the levels, and our own scripts find the band edges among them.", "caveats": ["This hybrid has no fitted number, but its authors chose r²SCAN as its base by agreement with measured band gaps, and this crystal may have been among those compared."]}, "notes": ["The DFT code calculated the crystal as relaxed in r²SCAN, with no atom moved, in the dielectric-dependent hybrid DD-r²SCANH, which here is r²SCAN with 24.7% exact exchange at every range."], "values": {"band_gap_by_DD-r²SCANH_in_eV": 4.53, "excess_of_the_least_direct_gap_over_the_band_gap_by_DD-r²SCANH_in_eV": 0.06, "electronic_permittivity_by_r²SCAN": 4.05}, "structure": {"cell": {"a": 14.056, "b": 7.744, "c": 6.172}, "sites": [["Li", "4a", 0, 0, 0], ["Li", "4c", 0.0874, 0.25, 0.3724], ["Li", "8d", 0.1778, 0.5012, 0.8135], ["Ge", "4c", 0.4112, 0.25, 0.851], ["S", "4c", 0.0621, 0.25, 0.7684], ["S", "4c", 0.414, 0.25, 0.2091], ["S", "8d", 0.1563, 0.5141, 0.2186]], "relaxed_in": "r²SCAN", "starting_structure": "a measured one from the Crystallography Open Database"}, "notes_on_the_results": {"notes": ["That share is the inverse of the electronic permittivity, which by perturbation theory in r²SCAN is 4.05, the mean of the principal values 3.81, 4.03 and 4.31.", "Band gap in DD-r²SCANH, with spin–orbit coupling: 4.53 eV, indirect, from Γ to a point near k = (0, 0, 0.33). The least direct gap is 4.59 eV, at Γ. Without the coupling the band gap is 4.54 eV. The change that the coupling makes was found on a coarser k-mesh. Here k is in the reciprocal axes of the conventional cell."]}, "run_times": {"this_calculation": ["r²SCAN DFPT permittivity and Born charges with their ground state (36 atoms, 18 k-points, further k-points of its own for the field's response): 47 s on 16 vCPUs (AMD EPYC).", "r²SCAN-based global hybrid single point with band energies (36 atoms, 18 k-points, bands at 7 k-points): 2.2 min on 32 vCPUs (AMD EPYC).", "r²SCAN-based global hybrid single point with band energies (36 atoms, 8 k-points, bands at 6 k-points): 3.7 min on 16 vCPUs (AMD EPYC).", "r²SCAN+SOC single point with band energies (36 atoms, 12 k-points, with a search for the band edges over many further k-points): 19 s on 16 vCPUs (AMD EPYC).", "r²SCAN-based global hybrid+SOC single point with band energies (36 atoms, 8 k-points, bands at 1 k-point): 25 min on 32 vCPUs (Intel Xeon).", "Together these used 16 vCPU-hours."]}}